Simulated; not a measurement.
{"formula": "Ba2PtSe", "space_group": "R-3m", "property": "band gap", "method": {"name": "HSE06, without phonons or spin–orbit coupling, but for the values that name the coupling", "program": "dft", "known_error": "In our tests on nine compounds of Pd, Pt or Ir without moments, none an oxide, fluoride or chloride, HSE06 missed the measured gap by 0.3 eV on average, either way."}, "notes": ["The change that spin–orbit coupling makes to the gap is from HSE06 made self-consistent with it.", "Coordinates of k are in the reciprocal axes of the conventional cell."], "structure": {"cell": {"a": 4.576, "c": 22.528}, "sites": [["Ba", "6c", 0, 0, 0.2526], ["Pt", "3a", 0, 0, 0], ["Se", "3b", 0, 0, 0.5]], "relaxed_in": "r²SCAN+rVV10", "starting_structure": "a calculated one from the Alexandria database"}, "values": {"band_gap_eV": 2.05, "gap_type": "indirect", "valence_top_at": "zone-boundary point k = (0, 0, 1.5)", "conduction_bottom_at": "zone-boundary point k = (0.5, 0, 0.5)", "least_direct_gap_eV": 2.12, "least_direct_gap_at": "zone-boundary point k = (0, 0, 1.5)", "band_gap_with_spin_orbit_eV": 1.9, "least_direct_gap_with_spin_orbit_eV": 1.97}, "ground_state": {"method": "r²SCAN+rVV10", "program": "dft", "energy_above_hull_meV_per_atom": 98, "band_gap_eV": 1.78, "band_gap_with_spin_orbit_eV": 1.58, "magnetic_order": "none"}, "run_times": {"this_property": ["HSE06 single point with band energies (4 atoms, 64 k-points, bands at 2 k-points): 11 s on 16 vCPUs (AMD EPYC).", "HSE06 single point (4 atoms, 32 k-points): 7 s on 16 vCPUs (AMD EPYC).", "HSE06+SOC single point (4 atoms, 32 k-points): 20 s on 16 vCPUs (AMD EPYC).", "Together these used 10 vCPU-minutes."]}}